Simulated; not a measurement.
{"formula": "Ag2CuAsO4", "space_group": "P1", "property": "elastic stiffness", "method": {"name": "r²SCAN, from the stresses under strains of about 1% with the atoms relaxed, at 0 K", "program": "dft", "known_error": "In our tests of r²SCAN on semiconductors and insulators without moments, the bulk modulus was typically 6% from the measured one (167 crystals), and the shear modulus 4%, mostly too high (57)."}, "notes": ["The constants are the independent ones, in Voigt's notation, with x along a and y in the plane of a and b.", "The first three moduli are a polycrystal's, as Hill's means of Reuss's and Voigt's bounds, and they give the sound speeds and the Debye temperature. The hydrostatic bulk modulus is a single crystal's, in the limit of zero pressure. The minimum conductivity is Cahill's estimate of what vibrations alone would carry in the same solid fully disordered, at high temperature, and isn't the crystal's.", "An elastically stable crystal can still have unstable vibrations.", "The remaining notes are on the crystal's structure and ground state.", "r²SCAN binds monovalent Cu in oxides too weakly against divalent Cu and the metal, by about 0.1 eV for each Cu atom in our test against measurement. So it makes Cu₂O unstable against CuO and Cu, though the real one is stable.", "r²SCAN puts Cu's and Ag's filled d levels too high, so such a compound's gap is typically 0.8 to 1.5 eV too narrow, and can close."], "structure": {"cell": {"a": 4.998, "b": 5.058, "c": 5.294, "alpha": 63.7, "beta": 64.95, "gamma": 85.22}, "sites": [["Ag", "1a", 0, 0, 0], ["Ag", "1a", 0.1661, 0.7502, 0.5344], ["Cu", "1a", 0.3814, 0.6061, 0.9755], ["As", "1a", 0.7407, 0.3126, 0.4837], ["O", "1a", 0.0924, 0.2628, 0.2618], ["O", "1a", 0.5272, 0.9908, 0.6308], ["O", "1a", 0.6147, 0.5976, 0.2576], ["O", "1a", 0.753, 0.3794, 0.7667]], "relaxed_in": "r²SCAN", "starting_structure": "a calculated one from the Alexandria database"}, "values": {"bulk_modulus_GPa": 77.1, "shear_modulus_GPa": 20.6, "young_modulus_GPa": 56.7, "poisson_ratio": 0.38, "elastically_stable": true, "elastic_constants_GPa": {"C11": 112, "C12": 77.2, "C13": 75.0, "C22": 110, "C23": 65.8, "C33": 85.7, "C44": 26.1, "C55": 37.2, "C66": 23.7, "C14": -11.9, "C15": -11.3, "C16": 3.1, "C24": -3.4, "C25": -15.4, "C26": -2.7, "C34": -10.5, "C35": -14.5, "C36": 8.8, "C45": 7.6, "C46": -2.2, "C56": -4.7}, "density_g_per_cm3": 6.44, "hydrostatic_bulk_modulus_GPa": 71.7, "bulk_modulus_bounds_GPa": [71.7, 82.6], "shear_modulus_bounds_GPa": [17.8, 23.4], "universal_anisotropy_index": 1.7, "bulk_over_shear_modulus": 3.75, "young_moduli_along_x_y_z_GPa": [38.3, 45.8, 28.6], "linear_compressibilities_along_x_y_z_per_TPa": [1.18, 3.24, 9.53], "longitudinal_sound_speed_km_per_s": 4.03, "transverse_sound_speed_km_per_s": 1.79, "mean_sound_speed_km_per_s": 2.02, "debye_temperature_K": 252, "minimum_lattice_thermal_conductivity_W_per_m_K": 0.75}, "ground_state": {"method": "r²SCAN", "program": "dft", "energy_above_hull_meV_per_atom": 71, "magnetic_order": "none"}, "run_times": {"this_property": ["r²SCAN relaxation in a fixed cell for the elastic constants, 12 runs (8 atoms, 2,548 k-points): from 3.9 min (5 steps) to 14 min (9 steps) on 16 vCPUs, summing to 80 min."]}}